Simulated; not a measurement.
{"formula": "Sr2SnBi2", "space_group": "P4/mbm", "property": "orbital make-up of the electronic states", "method": {"name": "r²SCAN+rVV10, with Löwdin's projections of the states", "program": "our DFT code", "known_error": "In our tests on 61 crystals, our DFT code and VASP agreed within 0.05 eV on a centre and 1 point on a share nine times in ten, but another choice of orbitals often changes a share by 10 to 60% of itself, and typically moves a centre by 0.1 eV, or by 0.3 for an early metal's d and 0.7 for a metal's p."}, "notes": ["Our DFT code projects the states on free atoms' orbitals, made orthogonal by Löwdin's method, and our own script averages over energy, so counts and shares are approximate.", "A shell's centre is the mean energy of the middle 80% of its filled states, over all its element's atoms, and its marks are the means around their 10% and 90% points. Its count includes its share of the bonds, so a formally empty shell has one too.", "Energies are from the Fermi level, and states are counted down to −17 eV. A shell may have gaps between its marks, so its centre is a mean and needn't be a level. Weight in a distant band can pull a mark far out, and the centre too.", "Densities of states are of both spins, and are converged to about 5%, except beside narrow peaks and in dips. Those at the Fermi level are averaged over about 0.1 eV, so beside a steep edge they take in its tail.", "The rest of the states lies in shells that aren't named, such as most elements' outer s, or in no orbital, as between the atoms. Most metals' empty p shells aren't projected on, so their neighbours' counts and shares take in part of that weight.", "The empty d shell of Sr is projected on for the shares, and not for the counts.", "The d shell of Sr is wide enough to take in part of the neighbours' states, so its weight at the Fermi level can be too high.", "These states are calculated without spin–orbit coupling, which would split Bi 6p and Sn 5p."], "structure": {"cell": {"a": 8.453, "c": 4.784}, "sites": [["Sr", "4g", 0.1731, 0.6731, 0], ["Sn", "2b", 0, 0, 0.5], ["Bi", "4h", 0.3685, 0.8685, 0.5]], "relaxed_in": "r²SCAN+rVV10", "starting_structure": "a calculated one from the Alexandria database"}, "values": {"filled_shells": {"Sn 5s": {"electrons_per_atom": 1.8, "centre_eV": -6.82, "lower_mark_eV": -8.3, "upper_mark_eV": -2.3}, "Sn 5p": {"electrons_per_atom": 2.9, "centre_eV": -2.17, "lower_mark_eV": -5.6, "upper_mark_eV": -0.5}, "Bi 6s": {"electrons_per_atom": 1.8, "centre_eV": -11.22, "lower_mark_eV": -12.0, "upper_mark_eV": -7.9}, "Bi 6p": {"electrons_per_atom": 4.0, "centre_eV": -2.63, "lower_mark_eV": -4.9, "upper_mark_eV": -1.0}}, "states_at_the_fermi_level_per_eV_per_atom": 0.56, "mean_states_per_eV_per_atom_in_ranges_from_the_fermi_level": {"−1.5 to 0 eV": 0.43, "−0.3 to 0 eV": 0.43, "0 to 0.3 eV": 0.64, "0 to 1.5 eV": 0.49}, "shares_at_the_fermi_level_percent": {"Bi 6p": 40, "Sr 4d": 26, "Sn 5p": 21, "Bi 6s": 4, "Sn 5s": 3, "the rest": 5}, "states_at_the_fermi_level_per_eV_per_atom_of_its_element": {"Sr 4d": 0.37, "Sn 5s": 0.089, "Sn 5p": 0.58, "Bi 6s": 0.053, "Bi 6p": 0.56}}, "ground_state": {"method": "r²SCAN+rVV10", "program": "our DFT code", "energy_above_hull_meV_per_atom": 86, "magnetic_order": "none"}, "notes_on_the_results": {"notes": ["Within 1.5 eV of the Fermi level the density of states, per eV and atom and averaged over about 0.1 eV, is highest (0.88) at −1.40 eV. Within 1.5 eV of the Fermi level it is lowest (0.23) at −0.60 eV.", "The remaining notes are on the crystal's structure and ground state.", "Another structure of this formula, one from Alexandria in space group Immm, lies 47 meV per atom below the crystal."]}, "run_times": {"this_property": ["Our DFT code, r²SCAN+rVV10 single point with density of states, 2 runs (10 atoms, 200 k-points, 896-point k-mesh for the density of states): 35 to 41 s each on 16 vCPUs (Intel Xeon).", "Of these, the runs added for the analysis of the shells (methods run: r²SCAN+rVV10) used 11 vCPU-minutes.", "Of these, the runs added for the analysis of the Fermi level (methods run: r²SCAN+rVV10) used 9.3 vCPU-minutes.", "A calculation may also rest on runs that weren't added for it."]}}